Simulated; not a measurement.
{"formula": "C12H12NaO12Sm", "space_group": "C222_1", "property": "band gap under pressure", "method": {"name": "r²SCAN+rVV10, from cells of slightly less and more volume with the shape and atoms relaxed, at 0 K", "program": "our DFT code", "known_error": "In our tests of r²SCAN on nine mostly stiff crystals without moments, the gap's dE/d ln V was on average 1.0 eV from the measured one and its dE/dP 7 meV per GPa, though a soft crystal's error per GPa can be many times that; none of those tests used our PAW files with 4f in the core."}, "notes": ["Its molecules, chains or layers are only weakly bound to one another, so the modulus, and any slope per GPa, is rough.", "With 4f held in the core, the band edges are those of the other electrons, and the real crystal may have a 4f level between them.", "The remaining notes are on the crystal's structure and ground state.", "Sm is calculated as trivalent, with its 4f electrons held in the core, so their moment and levels are left out. Its PAW file is pslibrary's, regenerated with an added f projector that was set by agreement with VASP.", "Sm's empty 4f level may really lie below the conduction band, and narrow the gap.", "The gap in r²SCAN+rVV10 is usually too narrow, unless a real 4f level lies inside it."], "caution": "Some of these results are doubtful; see the notes after them.", "structure": {"cell": {"a": 6.821, "b": 30.439, "c": 7.487}, "sites": [["Na", "4b", 0, 0.1398, 0.25], ["Sm", "4b", 0, 0.6946, 0.25], ["H", "8c", 0.1186, 0.1042, 0.5967], ["H", "8c", 0.1085, 0.0996, 0.9113], ["H", "8c", 0.1127, 0.3483, 0.3759], ["H", "8c", 0.2221, 0.2891, 0.2281], ["H", "8c", 0.1866, 0.0322, 0.7664], ["H", "8c", 0.1866, 0.0495, 0.2368], ["C", "4b", 0, 0.4139, 0.25], ["C", "4b", 0, 0.4629, 0.25], ["C", "4b", 0, 0.5541, 0.25], ["C", "4b", 0, 0.6028, 0.25], ["C", "8c", 0.0913, 0.2852, 0.3112], ["C", "8c", 0.1044, 0.2422, 0.4131], ["C", "8c", 0.1773, 0.4687, 0.7425], ["C", "8c", 0.1769, 0.4859, 0.2589], ["O", "8c", 0.009, 0.101, 0.5156], ["O", "8c", 0.0383, 0.2414, 0.5687], ["O", "8c", 0.0795, 0.3198, 0.4375], ["O", "8c", 0.1595, 0.3937, 0.2804], ["O", "8c", 0.1615, 0.3764, 0.7489], ["O", "8c", 0.1774, 0.2093, 0.3343]], "relaxed_in": "r²SCAN+rVV10", "starting_structure": "a measured one from the Crystallography Open Database"}, "values": {"gap_slope_with_pressure_meV_per_GPa": -108, "gap_slope_with_log_volume_eV": 3.63, "least_direct_gap_slope_with_log_volume_eV": 3.63, "hydrostatic_bulk_modulus_GPa": 33.7}, "ground_state": {"method": "r²SCAN+rVV10", "program": "our DFT code", "energy_above_hull_meV_per_atom": 138, "band_gap_eV": 3.06, "magnetic_order_without_4f_moments": "none"}, "notes_on_the_results": {"notes": ["With 2% less and more volume (steps of 0.02 in ln V), and the shape and atoms relaxed, the pressure changes by +0.71 and −0.64 GPa, which is a bulk modulus of 33.7 GPa. Each 1% of volume changes a by 0.44%, b by 0.11% and c by 0.45%.", "The r²SCAN+rVV10 gap changes by −75 meV when squeezed and by +71 meV when stretched, so dE/d ln V is 3.63 eV and dE/dP is −107.7 meV per GPa.", "The gap stays direct, so the least direct gap has nearly the same slope.", "Its elastic constants didn't settle whether the structure is mechanically stable, and these results are for it with its symmetry kept."]}, "run_times": {"this_property": ["Our DFT code, r²SCAN+rVV10 relaxation in a fixed cell, 6 runs (76 atoms, 48 k-points): from 22 s (1 step) to 2.6 min (8 steps) on 16 vCPUs, summing to 8.0 min.", "Our DFT code, r²SCAN+rVV10 single point with band energies, 3 runs (76 atoms, 15 k-points, bands at 24 k-points): 17 to 18 s each on 16 vCPUs (AMD EPYC), summing to 52 s.", "Together these used 2.4 vCPU-hours."]}}